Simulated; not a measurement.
{"formula": "Ti10NiSnSb4", "space_group": "I422", "property": "Mössbauer parameters", "of": {"nucleus": "121Sb"}, "method": {"name": "r²SCAN", "program": "dft", "known_error": "In our tests its isomer shifts missed 16 measured ones by 0.5 mm/s on average, and its quadrupole couplings missed 83 measured ones of various elements, three of them Sb's, by 10% in the median."}, "notes": ["The parameters are for atoms at rest. Velocities are for the γ ray of 37.13 keV. The coupling is eQVzz, for the ground level's tabulated quadrupole moment Q of −543 mb (Stone, IAEA, INDC(NDS)-0833, 2021).", "The isomer shift is against InSb, from the density at the nucleus by a straight line that is fitted to the measured shifts of 16 sites. In our tests that line put InSb itself at +0.47 mm/s, and not at zero. How well it ranks similar crystals hasn't been tested.", "Spin–orbit coupling is left out, which can move the gradients at and beside Sn and Sb. In our tests it moved some heavy elements' by next to nothing, and Bi's in Bi₂Se₃ by over half."], "values": {"sites": {"Sb": {"isomer_shift_mm_per_s": 2.28, "quadrupole_coupling_mm_per_s": -5.51, "Vzz_1e21_V_per_m2": 12.6, "asymmetry": 0.7, "Vzz_axis": "at 62° to its shortest bond (to Ti)"}}}, "structure": {"cell": {"a": 10.458, "c": 5.212}, "sites": [["Ti", "4c", 0, 0.5, 0], ["Ti", "16k", 0.0759, 0.2199, 0.2399], ["Ni", "2a", 0, 0, 0], ["Sn", "2b", 0, 0, 0.5], ["Sb", "8j", 0.1635, 0.6635, 0.25]], "relaxed_in": "r²SCAN", "starting_structure": "a calculated one, made by putting other elements into a structure from the Materials Project or the Crystallography Open Database and relaxing it with the learned potential PET-OMat"}, "ground_state": {"method": "r²SCAN", "program": "dft", "energy_above_hull_meV_per_atom": 7, "magnetic_order": "none"}, "notes_on_the_results": {"notes": ["By Löwdin's projections, Sb's valence shell holds 1.51 s and 3.89 p electrons, of which the p orbital along the axis of Vzz holds 1.26 electrons, and the two across it 1.31 each on average. These counts move charge from anions to cations, so they compare only between sites with like neighbours, and to about 0.03 electron. In our tests an imbalance of under 0.2 electron followed the gradient poorly. In a few test crystals an s electron was worth about −19 mm/s of shift, and a p electron +1."]}, "run_times": {"this_property": ["r²SCAN single point with electric field gradients (16 atoms, 648 k-points): 28 s on 16 vCPUs (AMD EPYC).", "r²SCAN single point with electric field gradients (16 atoms, 320 k-points): 69 s on 4 vCPUs (AMD EPYC).", "r²SCAN single point (16 atoms, 320 k-points): 89 s on 4 vCPUs (AMD EPYC).", "Together these used 18 vCPU-minutes."]}}